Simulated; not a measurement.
{"material": "amorphous SiO₂/largely crystalline HfO₂ with an oxide layer of 75% Nd and 25% Sr", "family": "dipole layers between amorphous silica and largely crystalline hafnia", "design": {"dopant": "Nd", "codopant": "Sr", "share": 25}, "added_cations_1e14_per_cm2": {"Nd": 5.44, "Sr": 1.81}, "method": "Learned potentials made this structure. NEP89 quenched the two films, and PET-MAD relaxed them, and then, with every mass set to 25 u, melted the middle of the stack at 5000 K, held it at 3200 K for 4.5 ps, cooled it to 1400 K in 9 ps and then to 100 K, and relaxed it. r²SCAN in our DFT code at 500 eV (PAW, Γ point, dipole correction) then relaxed it for up to 12 steps, towards 0.12 eV/Å. Atoms tagged 0 stayed where the potentials put them, and those tagged 2 moved as one body. The undoped stacks' and crystalline oxides' values were calculated beforehand in our DFT code, with the same PAW files. A threshold shift is the vacuum step of a blank, which is the same stack with a layer of HfO₂, less this stack's. The learned potential is poor for open 4f shells, so it melted La in place of Nd, and only the DFT relaxation tells the two apart. There Nd is trivalent, with its 4f electrons held in the core, so their levels are left out of the gap.", "check_against_measurements": "This method missed its check: for six elements, differences between mean shifts were 0.32 V off, where 0.25 was allowed and predicting no change gives 0.44. That supports a large change's direction, and not its size. The other quantities are unchecked. No measured shift was compared for Nd. Measured with Sr alone, in other stacks: the most negative of five caps of unknown dose (Kirsch et al., Applied Physics Letters, 2008), whose shifts were 0.25 to 0.6 V in size (Sivasubramani et al., VLSI Symposium 2007).", "limits": "There is no silicon channel, gate metal or fixed charge, and the layer was put at the interface by hand. The potentials have no explicit long-range electrostatics. PET-MAD's energies favour large dipoles more than r²SCAN's do, so it probably exaggerates differences between layers. The slab's free faces can set its gap. The melt's height is fixed by an assumed volume for each oxide, which the added thickness mostly repeats.", "note": "This is one small glass. Its step scatters from glass to glass by 0.6 to 1.2 V, depending on the layer, so only the mean of many is a prediction. A state's shares are as our DFT code divides it among the atoms, and another division would give other shares.", "caution": "Some of these results are doubtful; see the notes after them.", "zero_of_the_shifts": "The blank only adds HfO₂ to HfO₂, which should shift nothing, yet its vacuum step lies 0.26 ± 0.05 V from that of the stack with no layer, for an unknown cause. So the zero of these shifts is unsure by about that much, and those from the blank were mostly more negative than the measured ones.", "threshold_shift_of_all_cells_V": {"mean": -0.916, "standard_error": 0.079, "cells": 127, "mean_from_the_stack_with_no_layer": -0.652}, "r2SCAN": {"vacuum_step_hafnia_less_silica_eV": -1.061, "slab_gap_eV": 4.12, "highest_filled_state_shares": {"Si": 0.0, "O": 0.94, "Hf": 0.03, "Nd": 0.02, "Sr": 0.0}, "lowest_empty_state_shares": {"Si": 0.0, "O": 0.39, "Hf": 0.61, "Nd": 0.0, "Sr": 0.0}, "threshold_shift_V": -0.96, "largest_force_left_eV_per_angstrom": 0.116, "dopants": {"Nd": {"effective_coordination_number": 5.08, "oxygen_bond_angstrom": 2.36, "share_of_its_oxygens_on_Si": 0.58, "share_of_its_oxygens_on_Hf": 0.35}, "Sr": {"effective_coordination_number": 4.43, "oxygen_bond_angstrom": 2.519, "share_of_its_oxygens_on_Si": 0.5, "share_of_its_oxygens_on_Hf": 0.25}}, "Si_O_Si_bridges": 43, "oxygens_on_one_Si": 10, "O_O_bonds": 0}, "structure_from_the_learned_potentials": {"cell_angstrom": [10.5, 10.5, 29.0], "elements": "Si O O Si O O Si O O O O O O O O O O O Si Si O Si O O O O Si Si O O Si O O Si Si O Si O Si Si O O O O Si Si O O O O O O O Si Si O O O Si Si Si O O Si O O O Si O O O Si O Hf Hf O Hf O O O Hf O O Hf O O O O O O Hf Hf Hf O O O O Hf O Hf Hf O O Hf Hf O O Hf O Hf Hf O Hf O Hf O Hf O O O O O Hf O O Hf O O O Hf O O O O O O O O O O O Hf O Hf O Nd O O Sr O Sr O Nd O O Nd O O O Nd O Nd Nd", "tags": "1101100101110010011011110110010001000101000001111001001000110110100010101112221221122122211212112222111212211222211211112211221211212112212211121111111111111111111", "positions_angstrom": [[3.638, 1.154, 10.857], [3.444, 6.663, 9.702], [6.627, 9.704, 5.278], [6.108, 2.387, 12.184], [1.054, 9.27, 10.408], [6.718, 4.893, 7.472], [4.509, 2.993, 8.185], [5.94, 2.846, 8.908], [7.6, 8.615, 7.57], [5.802, 3.454, 13.32], [7.92, 6.552, 12.068], [8.551, 6.953, 9.505], [5.556, 5.339, 5.135], [1.045, 4.351, 5.796], [3.99, 10.29, 9.942], [8.348, 3.036, 8.136], [1.243, 9.675, 5.409], [7.121, 4.84, 10.029], [3.566, 6.631, 11.338], [0.204, 8.68, 6.186], [8.491, 8.516, 13.64], [4.602, 0.387, 13.61], [10.033, 3.033, 12.938], [0.506, 0.702, 8.766], [4.457, 6.346, 7.255], [4.884, 2.193, 11.068], [9.134, 7.197, 13.03], [7.862, 9.688, 6.355], [9.864, 2.401, 6.099], [3.168, 5.187, 11.953], [4.021, 10.445, 8.295], [7.293, 3.114, 5.687], [2.915, 6.08, 5.162], [0.881, 2.094, 9.441], [3.371, 5.82, 8.318], [4.822, 3.277, 6.606], [7.117, 3.914, 8.716], [7.656, 2.556, 11.569], [1.555, 5.878, 6.051], [8.237, 5.838, 10.626], [3.652, 4.265, 8.735], [3.831, 10.454, 5.175], [1.917, 5.953, 7.633], [3.85, 1.557, 8.384], [6.113, 4.17, 6.134], [9.203, 3.088, 11.57], [6.648, 8.728, 10.093], [0.834, 9.594, 13.115], [6.052, 0.861, 12.883], [1.891, 1.73, 6.028], [5.171, 9.845, 7.313], [10.152, 2.412, 10.435], [8.015, 0.734, 6.844], [0.844, 2.901, 6.532], [1.043, 8.6, 11.89], [9.223, 9.119, 5.677], [2.683, 10.059, 7.46], [0.941, 3.118, 8.146], [0.104, 9.703, 9.175], [7.9, 8.464, 9.17], [2.395, 0.167, 5.973], [4.935, 7.04, 12.02], [4.8, 9.353, 13.92], [8.362, 2.306, 6.665], [9.062, 9.541, 9.612], [4.749, 7.971, 5.256], [0.517, 7.113, 5.794], [4.431, 6.442, 5.641], [2.338, 7.598, 11.95], [0.293, 8.938, 7.793], [9.36, 4.707, 11.059], [5.069, 9.499, 5.714], [7.602, 5.704, 18.107], [6.238, 2.188, 19.708], [9.348, 0.428, 18.192], [3.711, 9.103, 22.046], [4.829, 7.354, 22.334], [6.194, 0.351, 23.807], [10.151, 5.586, 18.186], [3.71, 5.608, 22.046], [4.826, 0.353, 22.332], [8.398, 3.568, 16.608], [7.996, 1.757, 18.854], [7.492, 9.097, 23.435], [3.711, 2.105, 22.044], [10.306, 7.373, 20.165], [8.962, 5.6, 22.046], [6.238, 2.097, 21.848], [8.636, 0.347, 23.857], [8.172, 7.718, 16.639], [1.162, 5.581, 19.638], [2.244, 9.101, 23.439], [3.773, 3.845, 18.232], [3.387, 3.855, 23.858], [5.39, 2.447, 17.932], [2.333, 3.956, 19.877], [8.636, 3.846, 23.856], [4.826, 3.856, 22.332], [8.641, 7.349, 23.863], [7.489, 2.096, 23.433], [1.182, 2.301, 19.679], [10.437, 8.89, 18.004], [2.482, 5.59, 17.97], [2.241, 2.104, 23.434], [3.734, 7.272, 18.301], [0.945, 3.854, 23.808], [8.963, 9.097, 22.045], [1.169, 8.894, 19.65], [2.317, 7.221, 19.914], [10.08, 7.349, 22.337], [10.076, 3.848, 22.333], [0.992, 9.092, 21.855], [7.491, 5.598, 23.435], [0.304, 0.335, 19.95], [6.309, 8.992, 19.718], [3.393, 7.356, 23.865], [8.872, 3.796, 18.509], [7.536, 7.3, 20.012], [4.067, 3.886, 16.24], [5.4, 0.33, 20.119], [6.24, 9.095, 21.851], [6.199, 7.349, 23.808], [6.346, 6.742, 16.709], [7.488, 3.916, 19.969], [6.195, 3.852, 23.806], [2.241, 5.604, 23.438], [10.311, 7.471, 11.892], [0.988, 2.097, 21.85], [5.557, 8.417, 17.952], [6.367, 5.607, 19.79], [6.239, 5.599, 21.85], [4.966, 7.34, 20.193], [0.989, 5.598, 21.852], [10.301, 3.86, 20.198], [2.698, 1.996, 18.365], [3.387, 0.355, 23.857], [8.96, 2.096, 22.042], [1.491, 0.16, 15.789], [0.95, 7.348, 23.813], [0.945, 0.353, 23.808], [8.093, 9.507, 18.965], [8.912, 7.404, 18.506], [9.05, 0.312, 16.299], [10.077, 0.348, 22.333], [4.972, 3.845, 20.152], [0.974, 5.089, 12.458], [2.731, 9.118, 18.363], [4.22, 1.327, 14.84], [1.479, 1.483, 13.789], [2.22, 1.924, 10.431], [10.432, 4.647, 15.813], [6.297, 5.419, 15.296], [6.308, 3.076, 15.707], [4.266, 7.055, 16.244], [1.806, 4.319, 14.321], [4.023, 5.378, 14.497], [9.889, 6.226, 14.062], [3.424, 0.613, 12.401], [10.406, 2.341, 18.131], [6.402, 8.712, 12.334], [5.116, 5.612, 18.198], [3.382, 0.32, 16.872], [10.169, 9.167, 15.429]]}, "structure_after_r2SCAN": {"cell_angstrom": [10.5, 10.5, 29.0], "elements": "Si O O Si O O Si O O O O O O O O O O O Si Si O Si O O O O Si Si O O Si O O Si Si O Si O Si Si O O O O Si Si O O O O O O O Si Si O O O Si Si Si O O Si O O O Si O O O Si O Hf Hf O Hf O O O Hf O O Hf O O O O O O Hf Hf Hf O O O O Hf O Hf Hf O O Hf Hf O O Hf O Hf Hf O Hf O Hf O Hf O O O O O Hf O O Hf O O O Hf O O O O O O O O O O O Hf O Hf O Nd O O Sr O Sr O Nd O O Nd O O O Nd O Nd Nd", "tags": "1101100101110010011011110110010001000101000001111001001000110110100010101112221221122122211212112222111212211222211211112211221211212112212211121111111111111111111", "positions_angstrom": [[3.576, 1.113, 10.822], [3.458, 6.697, 9.671], [6.627, 9.704, 5.278], [6.05, 2.273, 12.06], [1.072, 9.284, 10.346], [6.718, 4.893, 7.472], [4.509, 2.993, 8.185], [5.952, 2.832, 8.874], [7.6, 8.615, 7.57], [5.667, 3.298, 13.2], [7.847, 6.533, 12.023], [8.494, 6.931, 9.445], [5.556, 5.339, 5.135], [1.045, 4.351, 5.796], [3.939, 10.247, 9.926], [8.348, 3.036, 8.136], [1.243, 9.675, 5.409], [7.04, 4.84, 10.025], [3.49, 6.546, 11.298], [0.204, 8.68, 6.186], [8.42, 8.589, 13.454], [4.582, 0.285, 13.511], [9.864, 3.151, 12.956], [0.382, 0.726, 8.744], [4.457, 6.346, 7.255], [4.834, 2.135, 10.948], [9.082, 7.268, 12.881], [7.862, 9.688, 6.355], [9.864, 2.401, 6.099], [3.016, 5.08, 11.785], [4.021, 10.445, 8.295], [7.293, 3.114, 5.687], [2.915, 6.08, 5.162], [0.836, 2.088, 9.431], [3.371, 5.82, 8.318], [4.822, 3.277, 6.606], [7.117, 3.914, 8.716], [7.6, 2.518, 11.469], [1.555, 5.878, 6.051], [8.171, 5.839, 10.576], [3.652, 4.265, 8.735], [3.831, 10.454, 5.175], [1.917, 5.953, 7.633], [3.85, 1.557, 8.384], [6.113, 4.17, 6.134], [9.123, 3.11, 11.54], [6.6, 8.694, 10.085], [0.746, 9.511, 13.026], [6.006, 0.72, 12.703], [1.891, 1.73, 6.028], [5.171, 9.845, 7.313], [10.164, 2.44, 10.483], [8.015, 0.734, 6.844], [0.844, 2.901, 6.532], [0.984, 8.548, 11.789], [9.223, 9.119, 5.677], [2.683, 10.059, 7.46], [0.941, 3.118, 8.146], [0.063, 9.709, 9.16], [7.859, 8.456, 9.169], [2.395, 0.167, 5.973], [4.83, 6.88, 12.077], [4.702, 9.238, 13.749], [8.362, 2.306, 6.665], [9.036, 9.509, 9.622], [4.749, 7.971, 5.256], [0.517, 7.113, 5.794], [4.431, 6.442, 5.641], [2.226, 7.483, 11.897], [0.293, 8.938, 7.793], [9.303, 4.71, 10.975], [5.069, 9.499, 5.714], [7.376, 5.549, 17.811], [6.01, 2.004, 19.4], [9.125, 0.257, 17.902], [3.479, 8.921, 21.731], [4.597, 7.173, 22.02], [5.962, 0.17, 23.492], [9.92, 5.4, 17.869], [3.478, 5.426, 21.731], [4.594, 0.172, 22.017], [8.15, 3.379, 16.333], [7.758, 1.568, 18.548], [7.26, 8.915, 23.12], [3.479, 1.924, 21.729], [10.077, 7.202, 19.847], [8.73, 5.419, 21.732], [6.006, 1.916, 21.534], [8.404, 0.166, 23.542], [7.947, 7.557, 16.338], [0.921, 5.412, 19.328], [2.012, 8.92, 23.124], [3.532, 3.688, 17.961], [3.155, 3.673, 23.544], [5.118, 2.199, 17.641], [2.09, 3.787, 19.583], [8.404, 3.664, 23.541], [4.594, 3.674, 22.017], [8.409, 7.167, 23.548], [7.257, 1.915, 23.118], [0.943, 2.128, 19.382], [10.249, 8.703, 17.676], [2.256, 5.42, 17.692], [2.009, 1.922, 23.12], [3.498, 7.104, 18.005], [0.713, 3.672, 23.493], [8.731, 8.915, 21.731], [0.949, 8.72, 19.347], [2.083, 7.051, 19.609], [9.848, 7.167, 22.023], [9.844, 3.667, 22.018], [0.76, 8.91, 21.54], [7.259, 5.416, 23.12], [0.061, 0.155, 19.646], [6.093, 8.817, 19.409], [3.161, 7.174, 23.55], [8.648, 3.616, 18.211], [7.31, 7.128, 19.712], [3.852, 3.732, 15.979], [5.164, 0.145, 19.805], [6.008, 8.913, 21.536], [5.967, 7.167, 23.494], [6.12, 6.602, 16.426], [7.246, 3.734, 19.653], [5.963, 3.67, 23.492], [2.009, 5.422, 23.123], [10.212, 7.468, 11.686], [0.756, 1.916, 21.536], [5.31, 8.288, 17.645], [6.141, 5.436, 19.482], [6.007, 5.417, 21.535], [4.74, 7.167, 19.876], [0.757, 5.416, 21.538], [10.064, 3.685, 19.894], [2.476, 1.824, 18.104], [3.155, 0.173, 23.542], [8.729, 1.914, 21.728], [1.462, 0.043, 15.593], [0.718, 7.166, 23.499], [0.713, 0.172, 23.493], [7.875, 9.316, 18.647], [8.681, 7.234, 18.191], [8.926, 0.162, 16.008], [9.845, 0.166, 22.018], [4.738, 3.665, 19.834], [0.847, 5.141, 12.34], [2.537, 8.969, 18.094], [4.373, 1.149, 14.834], [1.351, 1.469, 13.712], [2.168, 1.868, 10.391], [10.113, 4.504, 15.47], [6.098, 5.261, 15.053], [6.033, 2.929, 15.518], [4.024, 6.894, 15.943], [1.643, 4.294, 14.158], [3.863, 5.244, 14.264], [9.903, 6.385, 13.944], [3.36, 0.642, 12.391], [10.185, 2.168, 17.831], [6.31, 8.576, 12.297], [4.889, 5.448, 17.896], [3.327, 0.197, 16.756], [10.165, 9.058, 15.236]]}, "notes_on_the_results": {"known_limit": "Where our DFT code holds a lanthanide's 4f shell in the core, it uses pslibrary's PAW files with an added f projector. That projector was set by agreement with VASP, so a repeat in VASP isn't wholly independent. "}, "run_times": ["melt and quench of 2 cells with the learned potential PET-MAD, 64 runs (163 atoms): 2,033 to 6,012 s each on 4 vCPUs (AMD EPYC, Intel Xeon).", "r²SCAN relaxation in our DFT code, 127 runs (163 atoms): 137 to 803 s each on 16 vCPUs (AMD EPYC, Intel Xeon).", "HSE06 single point in our DFT code, 4 runs (163 atoms): 498 to 912 s each on 16 vCPUs (AMD EPYC, Intel Xeon)."]}